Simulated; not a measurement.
{"formula": "KNa2AgBr4", "space_group": "Cmcm", "property": "Bader charges", "method": {"name": "r²SCAN+rVV10, with Bader's analysis of the density", "program": "our DFT code", "known_error": "In our tests on over 100 crystals, our DFT code's and VASP's mean charges of an element differed by 0.01 e in the median, and by about 0.3 e at most, in perchlorates, where our DFT code's match a calculation with all the electrons."}, "notes": ["Sites are numbered by element in the order of the structure's list, and are given only where an element's atoms differ by 0.05 e or more.", "A Bader charge is not an oxidation state: in a salt it's usually smaller, and in an alloy it also counts how the atoms share the space.", "Our own script averages the atoms' charges, and gives any maximum of the density on a bond between two like atoms of a non-metal or metalloid to those atoms.", "The remaining notes are on the crystal's structure and ground state.", "r²SCAN+rVV10 puts Cu's and Ag's filled d levels too high, so such a compound's gap is typically 1 to 2 eV too narrow, and can close."], "values": {"mean_charges_e": {"K": 0.85, "Na": 0.88, "Ag": 0.41, "Br": -0.76}, "charges_of_unlike_sites_e": {"Br1": -0.86, "Br2": -0.66, "Br3": -0.75}, "mean_basin_volumes_Å3": {"K": 21.8, "Na": 9.8, "Ag": 22.7, "Br": 40.9}}, "structure": {"cell": {"a": 4.307, "b": 14.405, "c": 14.69}, "sites": [["K", "4c", 0, 0.132, 0.25], ["Na", "8f", 0, 0.3754, 0.0536], ["Ag", "4c", 0, 0.8564, 0.25], ["Br", "4a", 0, 0, 0], ["Br", "4c", 0, 0.464, 0.25], ["Br", "8f", 0, 0.263, 0.6119]], "relaxed_in": "r²SCAN+rVV10", "starting_structure": "a calculated one from the Alexandria database"}, "ground_state": {"method": "r²SCAN+rVV10", "program": "our DFT code", "energy_above_hull_meV_per_atom": 37, "magnetic_order": "none"}, "run_times": {"this_property": ["Our DFT code, r²SCAN+rVV10 single point with Bader charges (16 atoms, 96 k-points): 16 s on 16 vCPUs (Intel Xeon)."]}}